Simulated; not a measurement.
{"title": "MeOH breaking the Si–O back bond of (*O)₃SiF, on amorphous SiO₂ with 4.1 OH per nm², at site 1", "sort": "cleavage of a back bond", "process": "chemical etching, by neutral molecules or atoms in a vacuum, with no ions, light or solvent", "equation": "(*O)₃SiF + MeOH(g) → (*O)₂SiF(OCH₃) + *OH", "notation": "A star marks an atom that is bound to the rest of the solid, a dot a dangling bond, and (g) one molecule or atom in the gas.", "surface": "amorphous SiO₂ with 4.1 OH per nm². On the reacting Si atom, F took the place of OH. The values are those of this slab's site 1 alone, and a glass's other sites can differ widely, even with the same formula.", "molecules": ["MeOH, methanol"], "series": [{"series": "A molecule breaks one of a surface atom's bonds (the proton's relay: none; the surface: amorphous SiO₂ with 4.1 OH per nm²; the site: 1; the bond: to *O (a back bond); the atom's end groups: F; the atom's bonds to the solid: 3)", "what_changes": "the etchant", "here": "MeOH"}, {"series": "A molecule breaks one of a surface atom's bonds (the etchant: MeOH; the proton's relay: none; the atom's end groups: F; the atom's bonds to the solid: 3; the kind of bond: one to the solid)", "what_changes": "the surface and its site", "here": "amorphous SiO₂ with 4.1 OH per nm²; site 1; (*O)₃SiF; bond to *O (a back bond)"}, {"series": "A molecule breaks one of a surface atom's bonds (the etchant: MeOH; the proton's relay: none; the surface: amorphous SiO₂ with 4.1 OH per nm²; the site: 1; the atom's end groups at first: F; the kind of bond: one to the solid; the earlier steps' gas: HF)", "what_changes": "the number of earlier steps on that atom", "here": "0, (*O)₃SiF, bond to *O (a back bond)"}], "method": {"slab": "The slab was cut from a glass that the learned potential PET-MAD-S 1.6 quenched from the melt, and that r²SCAN+rVV10 relaxed to zero stress. Its lower part is held, and the cut bonds there are capped with H or OH. That potential chose which silanols to condense, and annealed the top, and r²SCAN+rVV10 then chose among several forms. For this record DFT relaxed all but the 34 held atoms of the slab's 100 (Si₂₉H₁₁O₅₉F), in a periodic cell of 12.05 by 12.04 Å at 91° (1.45 nm²) that is 25 Å high. The cell's sides and the held atoms' places were set beforehand, with our DFT code, another plane-wave PAW code.", "dft": "Plane-wave PAW DFT in VASP 6.6.1, with a cutoff of 500 eV, the Γ point alone, Gaussian smearing of 0.01 eV and a dipole correction. Each gas is one molecule in a box, at the same cutoff. The PAW datasets are VASP's C_GW_new, F_GW_new, H_GW, O_GW_new and Si, whose projectors are applied in real space on slabs. Structures were converged on r²SCAN+rVV10's own forces, to 0.03 eV/Å unless a doubt says otherwise, by our optimiser, in which a learned potential only chooses the next point. Each energy is then a single point from a fresh start, with its total moment held at a whole number. Where a closed shell on a slab had orbitals that polarise easily, or a narrow gap, a start with opposed moments was tried too, and a triplet if that won, if the gap was narrow or, in r²SCAN+rVV10, if one atom had filled and empty levels close together. A molecule with a small gap was tried at other total moments. Other methods began from r²SCAN+rVV10's moments, and on a slab kept an open shell's total. The lowest state is given, and that search can miss a lower one. The values in HSE06-D3(BJ), rev-vdW-DF2 and RPBE are such single points on r²SCAN+rVV10's structures, and not those methods' own minima or saddles. RPBE has no dispersion term, so can put a state that dispersion binds, as it does a large adsorbed molecule, far too high. Short launches in RPBE start each run, seed its spins, and print the charges of r²SCAN+rVV10's orbitals, which they then hold still. Their energies and forces, of which VASP can warn, aren't used. HSE06's exact exchange is on VASP's coarser grid (PRECFOCK = Fast), which by an estimate puts about 1% of such cases off by 0.02 to 0.05 eV, or over 10% of a small value.", "search": "Paths were searched with the potential PET-MAD (PET-MAD-S 1.6, learned from r²SCAN without spin), with D3(BJ) added. From 3 choices of reacting atoms it relaxed 229 poses with the bonds half made, tried to climb from 27 of them to saddles, and drove the bonds from 16 other starts, and found 41 paths, repeats included. 7 of the lowest paths were then tried in DFT. The record gives one that runs downhill from the gas if there is one, and otherwise the lowest, preferring those without side reactions. Each saddle has a negative curvature in DFT, and was followed down on both sides. A lower path, or another reaction altogether, may exist. Any barrier between the gas and the path's start wasn't searched for in DFT. Beside those counts, a second search from 40 new starts, with another learned potential, offered DFT one further path. The lowest product was also sought by a second search, from new starts.", "clusters": "A value “on a cluster” is the slab's in HSE06-D3(BJ), plus the named method's less HSE06-D3(BJ)'s on CH9FO4Si2, which is cut from each structure around the reacting atoms, with H on its 5 cut bonds. A gas is its own cluster. Those runs are PySCF's, all-electron and scalar-relativistic (X2C), with density fitting and no counterpoise correction. The functionals are in x2c-TZVPPall with added diffuse functions, and the VV10 and rVV10 terms are evaluated on densities that were converged without them. CCSD(T) is on restricted Hartree–Fock orbitals in x2c-TZVPPall, with a frozen core, and without the empty natural orbitals that MP2 and HSE06 hardly fill. MP2 adds those orbitals and the step to x2c-QZVPPall with diffuse functions, without extrapolating. Whatever the cluster leaves out, such as most of a molecule's binding by dispersion, stays the hybrid's. As a test of the cut, the change from r²SCAN+rVV10 to HSE06-D3(BJ) in the barrier differs by 0.04 eV between cluster and slab, or 3% of that value. In six steps of deposition, ωB97M-V's values on a cluster lay a mean 0.07 eV (6%) from its values on the whole slab in our DFT code, mostly binding more, and 0.19 eV (25%) for one adsorption.", "zero_point_terms": "They are harmonic, from the vibrations of 12 atoms at and around the reacting bonds, with all the others held. DFT's are from central differences of 0.03 Å, which soften the turning of an X–H, so that a free H₂'s or HF's reads up to about 200i cm⁻¹. "}, "known_errors": ["Where 17 saddles from the same search were set against experiments, mostly for small molecules on silicon and metals, r²SCAN+rVV10's energy from the gas was off by 0.38 eV on average (70% of their mean size), and too low in 16. Against seven measured activation energies of eliminations from silanes, halodisilanes and germanes in the gas, r²SCAN+rVV10 with zero-point terms was off by 0.18 eV on average (8%), and missed our mark on the changes between like reactions (0.28 eV off, or about 100% of their mean size). On those molecules ωB97M-V (7%) and CCSD(T) (5%) met our marks. The highest step of one atom's removal didn't predict the measured activation energies of eight whole etches of Si and SiO₂, and missed our mark. Three of those, all by halogens or their atoms, had a stage for which no path to a stable product was found, and the other five were off by 0.8 eV on average (about 80%). These checks, and any counts of repeated searches, are from calculations in our DFT code, another code. The quickest 26 of 28 steps that were searched afresh in both codes had the same sort of outcome, though in one a search found only a part of the path. Their r²SCAN+rVV10 barriers and other energies differed by a mean 0.018 eV (under 2%), and by at most 0.05 eV but for two reaction energies (0.13 and 0.28 eV), whose searches probably found different products. The other 2 weren't compared.", "In a random 44 steps with a whole barrier, a harder search from another seed moved that by a mean 0.04 eV (3%), and lowered no highest saddle by over 0.05 eV, but in two it found only a barrier 0.3 or 0.5 eV (5 or 48%) higher. Of eight with a partial or stray path, it lowered one by 1.05 eV (75% of those barriers' mean). Of 11 with no barrier, it gave a saddle in one. ", "Energies are electronic ones, extrapolated to no smearing, with no zero-point, thermal or entropy terms and no spin–orbit coupling. They hold for this slab and coverage, and the slab's size wasn't varied for this case."], "doubts": ["This is one patch of 1.5 nm² of one glass, whose sites differ from each other and from other patches'. It has strained small rings, and hollows about 5 Å deep.", "Some of these results are doubtful; see the notes after them."], "reacting_bonds": {"mechanism_searched": "The reacting Si atom gains OCH₃, and the O atom from which it parts gains H.", "site_and_mechanism": "directly", "bonds_to_form": ["Si74–O102", "O63–H106"], "bonds_to_break": ["O102–H106", "Si74–O63"]}, "outcome": "One saddle was found on the path.", "values": [{"quantity": "barrier", "definition": "The energy of the saddle less that of the adsorbed complex. The path itself starts 0.13 eV above the latter, and no barrier between those two was calculated.", "eV": {"r²SCAN+rVV10": 1.42, "CCSD(T) on a cluster": 1.59, "HSE06-D3(BJ)": 1.48, "rev-vdW-DF2": 1.36, "RPBE": 1.43, "ωB97M-V on a cluster": 1.5}, "agreement": "The slab's 3 methods with dispersion span 0.12 eV, or 8% of r²SCAN+rVV10's value.", "zero_point_term_to_add_eV": {"r²SCAN+rVV10": -0.11}}, {"quantity": "saddle's energy from the gas", "definition": "The energy of the saddle less that of the reactants apart. It's negative where the saddle lies below the gas's level.", "eV": {"r²SCAN+rVV10": 0.75, "CCSD(T) on a cluster": 0.97, "HSE06-D3(BJ)": 0.87, "rev-vdW-DF2": 0.71, "RPBE": 1.35, "ωB97M-V on a cluster": 0.89}, "agreement": "The slab's 3 methods with dispersion agree on the sign, and span 0.16 eV, or 21% of r²SCAN+rVV10's value. RPBE, without dispersion, has the same sign as r²SCAN+rVV10.", "zero_point_term_to_add_eV": {"r²SCAN+rVV10": -0.04}}, {"quantity": "reverse barrier", "definition": "The energy of the saddle less that of the path's end.", "eV": {"r²SCAN+rVV10": 1.92, "CCSD(T) on a cluster": 2.09, "HSE06-D3(BJ)": 1.98, "rev-vdW-DF2": 1.84, "RPBE": 2.16, "ωB97M-V on a cluster": 2.01}, "agreement": "The slab's 3 methods with dispersion span 0.14 eV, or 7% of r²SCAN+rVV10's value.", "zero_point_term_to_add_eV": {"r²SCAN+rVV10": -0.08}}, {"quantity": "adsorption energy", "definition": "The energy of the adsorbed complex less that of the reactants apart. It's negative where the gas binds, before it reacts. Only places near the reacting sites were searched.", "eV": {"r²SCAN+rVV10": -0.67, "CCSD(T) on a cluster": -0.61, "HSE06-D3(BJ)": -0.61, "rev-vdW-DF2": -0.65, "RPBE": -0.08, "ωB97M-V on a cluster": -0.61}, "agreement": "The slab's 3 methods with dispersion agree on the sign, and span 0.06 eV, or 9% of r²SCAN+rVV10's value. RPBE, without dispersion, has the same sign as r²SCAN+rVV10.", "zero_point_term_to_add_eV": {"r²SCAN+rVV10": 0.07}}, {"quantity": "reaction energy", "definition": "The energy of the path's end less that of the reactants apart. It's negative where the step releases energy. The product is the minimum in which this path ends, and may not be the lowest.", "eV": {"r²SCAN+rVV10": -1.17, "CCSD(T) on a cluster": -1.11, "HSE06-D3(BJ)": -1.12, "rev-vdW-DF2": -1.13, "RPBE": -0.81, "ωB97M-V on a cluster": -1.13}, "agreement": "The slab's 3 methods with dispersion agree on the sign, and span 0.05 eV, or 4% of r²SCAN+rVV10's value. RPBE, without dispersion, has the same sign as r²SCAN+rVV10.", "zero_point_term_to_add_eV": {"r²SCAN+rVV10": 0.04}}], "rate_constants": {"about": "log₁₀ of rates in s⁻¹ over one saddle at one site, by harmonic transition-state theory. Each takes its method's energies, and r²SCAN+rVV10's quantum vibrations of the atoms that the zero-point terms cover, with those under 50 cm⁻¹ raised to that. The spread is that of the methods with dispersion. It isn't the whole error, since tunnelling, other paths, anharmonic motion and the other atoms' entropy are left out. None is given where a barrier is too low for the theory, or from a molecule that the method binds by under 3kT. They haven't been checked against measurements, and aren't rates of growth or etching.", "tables": [{"of": "From the gas over the saddle. It's for a free site and an ideal gas at 1 Torr, and holds while adsorbed molecules mostly desorb again. None is given where they would mostly fill the site.", "rates": [{"celsius": 25, "log10_per_second": {"r²SCAN+rVV10": -11.0, "CCSD(T) on a cluster": -14.8, "HSE06-D3(BJ)": -12.9, "rev-vdW-DF2": -10.3, "RPBE": -21.1, "ωB97M-V on a cluster": -13.3}, "spread_in_decades": 4.5}, {"celsius": 250, "log10_per_second": {"r²SCAN+rVV10": -5.8, "CCSD(T) on a cluster": -7.9, "HSE06-D3(BJ)": -6.9, "rev-vdW-DF2": -5.4, "RPBE": -11.5, "ωB97M-V on a cluster": -7.1}, "spread_in_decades": 2.5}, {"celsius": 600, "log10_per_second": {"r²SCAN+rVV10": -2.8, "CCSD(T) on a cluster": -4.1, "HSE06-D3(BJ)": -3.5, "rev-vdW-DF2": -2.6, "RPBE": -6.3, "ωB97M-V on a cluster": -3.6}, "spread_in_decades": 1.5}]}, {"of": "From the adsorbed complex over the saddle. The molecule can desorb instead, so this doesn't rank gases by how readily they react.", "rates": [{"celsius": 25, "log10_per_second": {"r²SCAN+rVV10": -9.9, "CCSD(T) on a cluster": -12.7, "HSE06-D3(BJ)": -10.9, "rev-vdW-DF2": -8.8, "RPBE": null, "ωB97M-V on a cluster": -11.2}, "spread_in_decades": 3.9}, {"celsius": 250, "log10_per_second": {"r²SCAN+rVV10": -0.4, "CCSD(T) on a cluster": -2.0, "HSE06-D3(BJ)": -0.9, "rev-vdW-DF2": 0.3, "RPBE": null, "ωB97M-V on a cluster": -1.1}, "spread_in_decades": 2.3}, {"celsius": 600, "log10_per_second": {"r²SCAN+rVV10": 4.7, "CCSD(T) on a cluster": 3.8, "HSE06-D3(BJ)": 4.4, "rev-vdW-DF2": 5.1, "RPBE": null, "ωB97M-V on a cluster": 4.3}, "spread_in_decades": 1.3}]}, {"of": "Backwards from the path's end over the saddle.", "rates": [{"celsius": 25, "log10_per_second": {"r²SCAN+rVV10": -19.2, "CCSD(T) on a cluster": -21.9, "HSE06-D3(BJ)": -20.2, "rev-vdW-DF2": -17.7, "RPBE": -23.2, "ωB97M-V on a cluster": -20.7}, "spread_in_decades": 4.2}, {"celsius": 250, "log10_per_second": {"r²SCAN+rVV10": -5.9, "CCSD(T) on a cluster": -7.5, "HSE06-D3(BJ)": -6.5, "rev-vdW-DF2": -5.0, "RPBE": -8.2, "ωB97M-V on a cluster": -6.8}, "spread_in_decades": 2.5}, {"celsius": 600, "log10_per_second": {"r²SCAN+rVV10": 1.2, "CCSD(T) on a cluster": 0.2, "HSE06-D3(BJ)": 0.8, "rev-vdW-DF2": 1.7, "RPBE": -0.2, "ωB97M-V on a cluster": 0.7}, "spread_in_decades": 1.5}]}]}, "notes": ["A separate search over sites and conformers found no product of this equation alone that lies more than 0.05 eV below this path's."], "states": {"about": "All of these are r²SCAN+rVV10's, unless a key names another method. An atom's number is its place in the cell, and a bonded neighbour is any atom within about 1.3 times the sum of the covalent radii, which at a saddle can be a mere contact. Energies count from the surface before the step, with any arriving gas far away. An imaginary wavenumber is from DFT's curvature along a direction that the optimiser's model gave, so its size is roughly a lower limit. Stiff vibrations are the harmonic ones above 1300 cm⁻¹, of the atoms around the reacting bonds alone. A slab's gap and edges are those of the whole thin slab at its k-points, surface states and underside included, so they aren't the material's own. Where a molecule has no bound empty level, its LUMO is a state of its box. The dipole is the whole cell's, and is positive where its positive end is on top. Bader's charges are from VASP's smooth valence density, in basins that critic2 found, and in tests lay up to 0.23 e from those of our DFT code (about 6% of Si's, and 10% of H's). ", "in_order": [{"state": "the surface before the step", "is": "a minimum", "lengths_Å": {"Si74–O63": 1.63}, "bonded_neighbours_Å": {"O63": "Si74 1.63, Si48 1.63", "Si74": "F100 1.58, O77 1.60, O78 1.61, O63 1.63"}, "bader_charges_e": {"O63": -1.62, "Si74": 3.26}, "gap_eV": {"r²SCAN+rVV10": 6.21, "HSE06-D3(BJ)": 7.35}, "band_edges_from_the_vacuum_eV": {"r²SCAN+rVV10": {"highest_filled": -8.31, "lowest_empty": -2.09}, "HSE06-D3(BJ)": {"highest_filled": -9.27, "lowest_empty": -1.92}}, "dipole_e_Å": -0.65, "angles_deg": {"Si74–O63–Si48": 125}}, {"state": "the arriving gas", "is": "a molecule of CH₄O", "lengths_Å": {"O102–H106": 0.96}, "stiff_vibrations_per_cm": [1369, 1464, 1487, 1501, 2985, 3039, 3116, 3801], "bonded_neighbours_Å": {"O102": "H106 0.96, C101 1.42", "H106": "O102 0.96"}, "bader_charges_e": {"O102": -1.17, "H106": 0.61}, "homo_lumo_gap_eV": {"r²SCAN+rVV10": 6.37, "HSE06-D3(BJ)": 7.04}}, {"state": "the adsorbed complex", "is": "a minimum off the path, the lowest that was found with the gas whole, which may lie at another site", "energy_eV": -0.67, "lengths_Å": {"O102–H106": 0.97, "O102–H99": 1.63, "H106–O92": 1.87}, "stiff_vibrations_per_cm": [1406, 1464, 1484, 1496, 3010, 3081, 3123, 3582], "bonded_neighbours_Å": {"O92": "H93 0.96, Si71 1.64", "H99": "O98 1.00", "O102": "H106 0.97, C101 1.43", "H106": "O102 0.97"}, "bader_charges_e": {"O92": -1.48, "H99": 0.68, "O102": -1.24, "H106": 0.69, "sum over the atoms from the gas": 0.03}, "gap_eV": {"r²SCAN+rVV10": 5.68, "HSE06-D3(BJ)": 6.77}, "dipole_e_Å": -0.38}, {"state": "the path's start", "is": "a minimum", "energy_eV": -0.54, "lengths_Å": {"Si74–O102": 3.47, "O63–H106": 2.22, "O102–H106": 0.96, "Si74–O63": 1.64}}, {"state": "the saddle", "is": "a saddle", "energy_eV": 0.75, "lengths_Å": {"Si74–O102": 1.82, "O63–H106": 1.12, "O102–H106": 1.32, "Si74–O63": 1.84}, "angles_deg": {"H106–O102–Si74": 79, "O63–Si74–O102": 72, "O102–H106–O63": 124, "Si74–O63–H106": 83}, "imaginary_wavenumber_per_cm": 759, "stiff_vibrations_per_cm": [1470, 1483, 1491, 2098, 3029, 3114, 3130], "bonded_neighbours_Å": {"O63": "H106 1.12, Si48 1.66, Si74 1.84", "Si74": "F100 1.62, O77 1.62, O78 1.67, O102 1.82, O63 1.84", "O102": "C101 1.44, Si74 1.82", "H106": "O63 1.12"}, "bader_charges_e": {"O63": -1.56, "Si74": 3.25, "O102": -1.33, "H106": 0.67, "sum over the atoms from the gas": -0.03}, "gap_eV": {"r²SCAN+rVV10": 6.17, "HSE06-D3(BJ)": 7.32}, "dipole_e_Å": -0.56}, {"state": "the path's end", "is": "a minimum", "energy_eV": -1.17, "lengths_Å": {"Si74–O102": 1.63, "O63–H106": 0.97, "O102–H106": 3.64, "Si74–O63": 4.01}, "stiff_vibrations_per_cm": [1470, 1493, 1495, 3025, 3111, 3130, 3701], "bonded_neighbours_Å": {"O63": "H106 0.97, Si48 1.62", "Si74": "F100 1.58, O78 1.60, O77 1.61, O102 1.63", "O102": "C101 1.45, Si74 1.63", "H106": "O63 0.97"}, "bader_charges_e": {"O63": -1.49, "Si74": 3.26, "O102": -1.39, "H106": 0.69, "sum over the atoms from the gas": -0.08}, "gap_eV": {"r²SCAN+rVV10": 6.39, "HSE06-D3(BJ)": 7.53}, "dipole_e_Å": -0.46}]}, "structures": {"about": "Positions in Å of the reacting groups and the atoms that hold them, with the vacuum along +z. The minima and saddles are r²SCAN+rVV10's. The slab is periodic in its plane, so two bonded atoms may be printed a cell apart.", "the path's start": "Si48 7.62 2.43 12.00; O63 7.16 2.77 13.54; Si74 7.43 1.80 14.83; O77 6.25 0.72 14.91; O78 8.81 0.97 14.85; F100 7.36 2.69 16.13; C101 4.55 5.64 15.05; O102 5.71 4.81 15.00; H103 4.55 6.38 14.25; H104 3.64 5.04 14.99; H105 4.57 6.17 16.01; H106 5.76 4.39 14.14", "the saddle": "Si48 7.66 2.44 11.91; O63 7.13 2.70 13.46; Si74 7.38 1.84 15.07; O77 6.21 0.72 15.16; O78 8.60 0.85 14.50; F100 8.15 2.20 16.45; C101 5.17 3.26 16.23; O102 6.31 3.29 15.37; H103 4.75 4.26 16.27; H104 4.43 2.55 15.86; H105 5.49 2.96 17.23; H106 6.42 3.33 14.05", "the path's end": "Si48 7.51 2.57 11.96; O63 6.74 3.31 13.17; Si74 8.03 0.82 16.04; O77 6.96 0.27 14.98; O78 9.53 0.43 15.64; F100 7.73 0.18 17.45; C101 6.58 2.95 16.59; O102 7.86 2.43 16.16; H103 6.68 4.04 16.68; H104 5.82 2.72 15.83; H105 6.30 2.53 17.55; H106 6.87 4.27 13.19"}, "notes_on_the_results": {"doubts": ["The search met a form of the surface 0.25 eV below the one that it began from, and energies count from the lower. A state that doesn't share that form may be too high by about as much."]}, "run_times": ["search for the lowest product with the learned potential PET-MAD and D3(BJ) (106 atoms): 953 s on 16 vCPUs (AMD EPYC).", "search for the step's paths with the learned potential PET-MAD and D3(BJ) (106 atoms): 2,588 s on 16 vCPUs (Intel Xeon).", "starts for a second search with the learned potential PET-MAD and D3(BJ) (106 atoms): 656 s on 8 vCPUs (AMD EPYC).", "searches for saddles and their ends with a learned potential, and not DFT (106 atoms): 105 s on one shared H100.", "single points on a second search's paths with the learned potential PET-MAD and D3(BJ) (106 atoms): 110 s on 4 vCPUs (AMD EPYC).", "first guesses at the step's saddles with the learned potential PET-MAD and D3(BJ) (106 atoms): 453 s on 16 vCPUs (AMD EPYC).", "relaxations with a learned potential, and not DFT (106 atoms): 66 s on one shared H100.", "checks of the proposed structures with the learned potential PET-MAD and D3(BJ) (106 atoms): 45 s on 8 vCPUs (AMD EPYC).", "single points of a molecule or a capped cluster in HSE06-D3(BJ), ωB97M-V, r²SCAN+rVV10, in a triple-zeta basis, in PySCF, 5 runs (6 to 17 atoms): 30 to 126 s each on 8 vCPUs (AMD EPYC, Intel Xeon).", "CCSD(T) of a molecule or a capped cluster in a triple-zeta basis, with MP2 in a quadruple-zeta one, in PySCF, 2 runs (6 to 11 atoms): 15 to 104 s each on 8 vCPUs (AMD EPYC).", "CCSD(T) of a molecule or a capped cluster in a triple-zeta basis, with MP2 in a quadruple-zeta one, in PySCF, 3 runs (17 atoms): 519 to 640 s each on 16 vCPUs (AMD EPYC)."]}